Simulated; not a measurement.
{"material": "Two layers of PtSe₂, antiparallel, at −4% biaxial strain", "series": ["Two layers of PtSe₂, antiparallel: the biaxial strain changes"], "method": "Plane-wave PAW DFT in VASP, with static nuclei and a dipole correction, for a free-standing stack. It's relaxed in r²SCAN+rVV10 at 400 eV and 12×12 k-points, and again in each of rev-vdW-DF2, optB86b-vdW and LDA, on that method's own lattice. The lattice is the lone layer's, with the stated strain (positive is tensile). HSE06-D3(BJ) gives single points on the r²SCAN+rVV10 structures, at 350 eV and 9×9 k-points. Levels are generalised Kohn–Sham ones, on the mesh and the lines of symmetry, or for HSE06 on its mesh and at the main method's edges and valleys. Spin–orbit coupling is left out unless it's named, and starts with spin were tried in r²SCAN+rVV10. Each layer's type of structure is assumed, and it may never have been made in that form. The whole upper layer is shifted along the cell's long diagonal, and at each shift only its mean place in the plane is held. Each stacking keeps its symmetry, which in the hollows is threefold. Barriers and stresses are read from a Fourier series through those energies and slopes. Real bilayers switch by moving their walls, so the barrier gives no coercive field. The FFT grids are set by hand, so that compared runs share them, and VASP warns wherever one is under its accurate size.", "definitions": "In the eclipsed stacking the facing anions lie over each other, and the hollow ones are a third and two thirds of the cell's long diagonal from it. A stacking's letters are its planes' sites from the bottom, with capitals for the anions and a space between layers. Two layers are parallel if the sites run the same way from the first plane of each to its second. The binding energy is against the layers alone on the same lattice, per area of one interface, and a spacing is between the facing planes of atoms. The potential's step is the electrostatic potential in the vacuum above less that below, and so is positive where the dipole points up. An electron's vacuum level is that much higher below than above. The polarisation is the dipole per area, which is ε₀ times the step. The moved electrons are those that cross the middle of a gap as the layers are put together.", "known_errors": ["Against measurements, r²SCAN+rVV10's mean absolute error, as a share of their mean, is 16% for the steps of BN's and four dichalcogenides' parallel stacks of 2 to 6 layers (chiefly Wang et al., arXiv:2108.07659, and Cao et al., arXiv:2407.20303; 14 values, mostly too low; 18% in changes between like cases, with 13 of 16 the right way; mark met); 2.8% for a BN bilayer's steps up to 1.7 GPa (arXiv:2609.30491; 5 values, mostly too high; 13% in changes between like cases, with 10 of 10 the right way; mark met); 6% for the splittings at K between the layers of WSe₂ (2 values; 36% in changes between like cases, with 1 of 1 the right way; mark met); 7% for bilayers' shear modes (10 values, mostly too low; 29% in changes between like cases, with 4 of 4 the right way; mark met); 6% for their breathing modes (7 values, mostly too low; 48% in changes between like cases, with 5 of 5 the right way; mark met); 51% for a shear wall's width in WS₂ (Weston et al., arXiv:1911.12664, who don't define it; 1 value, too high; mark missed); 0.3% for hexagonal layers' lattice constants, against their bulk crystals' (11 values, mostly too high; 2.2% in changes between like cases, with 53 of 53 the right way; mark met); 1.6% for the distances between layers' middles, against their bulk crystals' (13 values, mostly too high; 3.4% in changes between like cases, with 67 of 67 the right way; mark met). The marks are our own, and were set beforehand.", "Barriers and binding energies weren't checked against measurements. In an early sample of these bilayers, the bridge's energy differs from the RPA's by 6% (40 cases, and 30% at worst) in r²SCAN+rVV10, and by 77% (40 cases, mostly above, and 124% at worst) in HSE06-D3(BJ). Neither the RPA nor HSE06-D3(BJ) has its own spacings, on which that energy depends steeply.", "The LDA has no long-range dispersion. Its binding energies in an early sample of bilayers differ from r²SCAN+rVV10's by 34% (144 cases, mostly below, and 50% at worst).", "In an early sample, Quantum ESPRESSO differs from VASP by 7% (47 cases, mostly below, and at worst −9.9 against +1.9 mV) in the step, and 11% (56 cases, mostly below, and 18% at worst) in the bridge's energy. Each such percentage is the sum of the differences' sizes over the sum of the values'. A later case can differ by more than the sample's worst.", "A Janus layer's own step differs between the codes through Quantum ESPRESSO's potentials, which were made for PBE. In one MoSSe layer its step is 11% under VASP's with PseudoDojo's and 5% over with SG15's, while harder potentials move VASP's by under 2%.", "Band edges and gaps weren't checked against measurements. These methods' gaps, HSE06's included, are usually under a free layer's quasiparticle gap."], "layers_from_the_bottom": [{"layer": "PtSe₂", "structure": "octahedral (T)", "r²SCAN+rVV10": {"own_lattice_constant_A": 3.687, "strain_percent": -4.0, "size_of_its_own_step_V": 0.0}}], "symmetry": "The two hollow stackings are each other's mirror images, with the same energy and opposite dipoles. So only the first is listed, and the bridge and the eclipsed stacking have no vertical dipole.", "lattice_constant_A": {"r²SCAN+rVV10": 3.54, "rev-vdW-DF2": 3.564, "optB86b-vdW": 3.561, "LDA": 3.531}, "binding_energy_in_the_lower_hollow_meV_per_A2": {"r²SCAN+rVV10": 19.51, "LDA": 14.26}, "stackings": {"first hollow": {"sites": "AbC AcB", "spacing_A": {"r²SCAN+rVV10": 3.136, "rev-vdW-DF2": 2.966, "optB86b-vdW": 2.973, "LDA": 2.795}, "potential's_step_mV": {"r²SCAN+rVV10": 64.1, "rev-vdW-DF2": 73.5, "optB86b-vdW": 72.3, "LDA": 101.6, "HSE06-D3(BJ)": 65.6}, "upward_force_left_on_the_upper_layer_eV_per_A_per_cell": {"HSE06-D3(BJ)": -0.159}, "electrons_moved_up_1e12_per_cm2": {"r²SCAN+rVV10": [-1.94]}, "rise_of_the_mean_potential_at_the_atoms_between_the_layers_mV": {"r²SCAN+rVV10": 56.1, "rev-vdW-DF2": 61.6, "rev-vdW-DF2 with spin–orbit coupling": 65.0, "optB86b-vdW": 60.8, "LDA": 86.3, "HSE06": 58.4}, "shear_mode_of_rigid_layers_per_cm": {"r²SCAN+rVV10": 14.5, "optB86b-vdW": 16.3, "LDA": 19.1}, "breathing_mode_of_rigid_layers_per_cm": {"r²SCAN+rVV10": 23.1, "rev-vdW-DF2": 24.1, "optB86b-vdW": 24.0, "LDA": 26.5}, "gap_eV": {"r²SCAN+rVV10": 0.94, "rev-vdW-DF2": 0.607, "rev-vdW-DF2 with spin–orbit coupling": 0.441, "optB86b-vdW": 0.624, "LDA": 0.447, "HSE06": 1.298}, "valence_and_conduction_edges_against_the_vacuum_above_eV": {"r²SCAN+rVV10": [-5.472, -4.532], "rev-vdW-DF2": [-5.293, -4.686], "rev-vdW-DF2 with spin–orbit coupling": [-5.145, -4.704], "optB86b-vdW": [-5.252, -4.628], "LDA": [-5.149, -4.703], "HSE06": [-5.593, -4.295]}, "their_places": {"r²SCAN+rVV10": ["0.23 of the way from Γ to K, with 55% and 45% on the layers from the bottom", "0.73 of the way from Γ to K, with 34% and 66% on the layers from the bottom"], "rev-vdW-DF2 with spin–orbit coupling": ["0.23 of the way from Γ to K, with 58% and 42% on the layers from the bottom", "0.73 of the way from Γ to K, with 36% and 64% on the layers from the bottom"], "HSE06": ["Γ, with 79% and 21% on the layers from the bottom", "0.73 of the way from Γ to K, with 36% and 64% on the layers from the bottom"]}}, "bridge": {"sites": "midway between the hollows", "energy_over_the_first_hollow_meV_per_cell": {"r²SCAN+rVV10": 17.54, "LDA": 28.35, "HSE06-D3(BJ)": 36.28}, "spacing_A": {"r²SCAN+rVV10": 3.272, "LDA": 2.976}, "upward_force_left_on_the_upper_layer_eV_per_A_per_cell": {"HSE06-D3(BJ)": -0.149}}, "eclipsed": {"sites": "AbC CbA", "energy_over_the_first_hollow_meV_per_cell": {"r²SCAN+rVV10": 79.92, "LDA": 98.9, "HSE06-D3(BJ)": 164.33}, "spacing_A": {"r²SCAN+rVV10": 3.857, "rev-vdW-DF2": 3.762, "optB86b-vdW": 3.759, "LDA": 3.739}, "upward_force_left_on_the_upper_layer_eV_per_A_per_cell": {"HSE06-D3(BJ)": -0.113}}}, "sliding_between_the_hollows": {"change_in_the_step_from_the_first_to_the_second_mV": {"r²SCAN+rVV10": -128.1, "rev-vdW-DF2": -146.9, "optB86b-vdW": -144.5, "LDA": -203.2, "HSE06-D3(BJ)": -131.2}, "half_the_change_in_polarisation_pC_per_m": {"r²SCAN+rVV10": 0.567, "rev-vdW-DF2": 0.651, "optB86b-vdW": 0.64, "LDA": 0.9, "HSE06-D3(BJ)": 0.581}, "methods_agree_on_that_change's_sign": "yes", "barrier_from_the_lower_hollow_meV_per_cell": {"r²SCAN+rVV10": 17.54, "LDA": 28.35}, "barrier_from_the_lower_hollow_meV_per_A2": {"r²SCAN+rVV10": 1.616, "LDA": 2.625}, "largest_shear_stress_out_of_the_lower_hollow_MPa": {"r²SCAN+rVV10": 401.0, "LDA": 667.0}}, "lone_wall_between_opposite_domains": {"model": "These are worked out from each method's sliding curve and the layer's stiffness, by the continuum Frenkel–Kontorova model of two flat sheets that share the strain, and not from a cell with a wall in it. A shear wall runs along the slip, and a tensile one across it. The width is the slip over its steepest gradient.", "layer's_C11_and_C12_N_per_m": {"r²SCAN+rVV10": [88.8, 30.5], "rev-vdW-DF2": [76.1, 26.0], "optB86b-vdW": [76.2, 26.2], "LDA": [77.1, 28.0]}, "shear_wall's_energy_eV_per_nm": {"r²SCAN+rVV10": 0.744, "optB86b-vdW": 0.775, "LDA": 0.878}, "shear_wall's_width_nm": {"r²SCAN+rVV10": 3.43, "optB86b-vdW": 2.87, "LDA": 2.46}, "tensile_wall's_energy_eV_per_nm": {"r²SCAN+rVV10": 1.298, "optB86b-vdW": 1.352, "LDA": 1.556}, "tensile_wall's_width_nm": {"r²SCAN+rVV10": 5.98, "optB86b-vdW": 5.01, "LDA": 4.36}}, "r²SCAN+rVV10_along_the_long_diagonal": {"shift_from_the_eclipsed_stacking_A": [0.0, 1.022, 2.044, 2.555, 3.065], "energy_meV_per_cell": [79.92, 51.97, 0.0, 10.13, 17.54], "spacing_A": [3.857, 3.577, 3.136, 3.22, 3.272], "potential's_step_mV": [0.0, 9.2, 64.1, 39.6, 0.0]}, "r²SCAN+rVV10_structure_in_the_first_hollow": {"cell_A": [[3.0655, -1.7698, 0.0], [3.0655, 1.7698, 0.0], [0.0, 0.0, 23.0]], "fractional_positions": {"Se": "0.0000 0.0000 0.3091; 0.6667 0.6667 0.4318; 0.0000 0.0000 0.5681; 0.3333 0.3333 0.6909", "Pt": "0.3333 0.3333 0.3706; 0.6667 0.6667 0.6295"}}, "run_times": ["r²SCAN+rVV10 relaxation in VASP, 8 runs (3 to 6 atoms): 42 to 195 s each on 8 vCPUs (AMD EPYC, Intel Xeon).", "r²SCAN+rVV10 relaxation in VASP, 4 runs (6 atoms): 261 to 366 s each on 16 vCPUs (AMD EPYC, Intel Xeon).", "r²SCAN+rVV10 single point and bands in VASP (6 atoms): 98 s on 16 vCPUs (Intel Xeon).", "r²SCAN+rVV10 single points in VASP (6 atoms): 512 s on 8 vCPUs (AMD EPYC).", "rev-vdW-DF2 relaxation in VASP, 10 runs (3 to 6 atoms): 24 to 344 s each on 8 vCPUs (AMD EPYC, Intel Xeon).", "rev-vdW-DF2 single point and bands in VASP (6 atoms): 75 s on 8 vCPUs (AMD EPYC).", "rev-vdW-DF2 single point and bands with spin–orbit coupling in VASP (6 atoms): 356 s on 16 vCPUs (Intel Xeon).", "rev-vdW-DF2 single points in VASP (6 atoms): 161 s on 8 vCPUs (AMD EPYC).", "optB86b-vdW relaxation in VASP, 10 runs (3 to 6 atoms): 21 to 320 s each on 8 vCPUs (AMD EPYC, Intel Xeon).", "optB86b-vdW single point and bands in VASP (6 atoms): 52 s on 8 vCPUs (AMD EPYC).", "optB86b-vdW single points in VASP (6 atoms): 203 s on 8 vCPUs (Intel Xeon).", "LDA relaxation in VASP, 10 runs (3 to 6 atoms): 14 to 323 s each on 8 vCPUs (AMD EPYC, Intel Xeon).", "LDA single point and bands in VASP (6 atoms): 77 s on 8 vCPUs (AMD EPYC).", "LDA single points in VASP (6 atoms): 174 s on 8 vCPUs (Intel Xeon).", "HSE06-D3(BJ) single point in VASP, 3 runs (6 atoms): 590 to 790 s each on 32 vCPUs (AMD EPYC).", "r²SCAN+rVV10 single points with spin in VASP (6 atoms): 344 s on 8 vCPUs (Intel Xeon).", "r²SCAN+rVV10 single points of the layers, together and alone, in VASP (6 atoms): 147 s on 8 vCPUs (Intel Xeon)."]}